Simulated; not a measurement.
{"title": "Si₂H₅* → SiH* + SiH₄(g), at two bonded surface atoms (Ge–Si₂H₅ and Ge–H) on otherwise H-covered Si(110)", "sort": "elimination from an adsorbed fragment", "process": "epitaxy on Si from the vapour, or its doping, pretreatment or contamination", "equation": "Si₂H₅* → SiH* + SiH₄(g)", "surface": "H-covered Si(110): unreconstructed. Each dangling bond bears H, except at the reacting site. The site is two bonded surface atoms (Ge and Ge), of which the first bears Si₂H₅ and the second H. In the equation, * marks a group on the surface.", "series": [{"series": "elimination from an adsorbed fragment, as the reaction changes (crystal: Si; face: (110); cover of the other sites: H; site: two bonded surface atoms; site's atoms: Ge and Ge)", "what_changes": "the reaction", "here": "Si₂H₅* → SiH* + SiH₄(g), at two bonded surface atoms (Ge–Si₂H₅ and Ge–H)"}, {"series": "elimination from an adsorbed fragment, as the face changes (reaction: Si₂H₅* → SiH* + SiH₄(g); crystal: Si; cover of the other sites: H; site's atoms: Ge and Ge)", "what_changes": "the face", "here": "(110), at two bonded surface atoms (Ge–Si₂H₅ and Ge–H)"}, {"series": "elimination from an adsorbed fragment, as the site's atoms change (reaction: Si₂H₅* → SiH* + SiH₄(g); crystal: Si; face: (110); cover of the other sites: H; site: two bonded surface atoms)", "what_changes": "the site's atoms", "here": "at two bonded surface atoms (Ge–Si₂H₅ and Ge–H)"}], "method": {"slab": "The slab has 5 atomic layers, and was built at the bulk's r²SCAN+rVV10 lattice constants. Its lowest layer is held, as is the underside's ending of H. The top's reconstruction and cover were chosen, and weren't tested against others. For this record DFT relaxed all but the 24 held atoms of the slab's 90 (Ge₂Si₆₀H₂₈), in a periodic cell of 11.53 by 10.87 Å at 90° (1.25 nm²) that is 27.5 Å high.", "dft": "Plane-wave PAW DFT in our DFT code, with a cutoff of 510 eV (around which the plane waves fade out), a 2×2 mesh of k-points shifted from Γ by 0.5 and 0.5 of a step, Gaussian smearing of 0.02 eV and a dipole correction. Each gas is one molecule in a box, at the same cutoff. Structures were converged on r²SCAN+rVV10's own forces, to 0.03 eV/Å unless a doubt says otherwise, by our optimiser, in which a learned potential only chooses the next point. Each energy is then a single point with a search for lower electronic states, magnetic ones included. The values in HSE06-D3(BJ), rev-vdW-DF2, RPBE and ωB97M-V are such single points on r²SCAN+rVV10's structures, and not those methods' own minima or saddles. RPBE has no dispersion term, so can put a state that dispersion binds, as it does a large adsorbed molecule, far too high.", "search": "Paths were searched with the potential PET-MAD (PET-MAD-S 1.6, learned from r²SCAN without spin), with D3(BJ) added. From 1 choice of reacting atoms it relaxed 106 poses with the bonds half made, tried to climb from 13 of them to saddles, and drove the bonds from 10 other starts, and found 17 paths, repeats included. 3 of the lowest paths were then tried in DFT. The record gives one that runs downhill from the gas if there is one, and otherwise the lowest, preferring those without side reactions. A lower path, or another reaction altogether, may exist.", "clusters": "A value “on a cluster” is the slab's in ωB97M-V, plus the named method's less ωB97M-V's on H12GeSi3, which is cut from each structure around the reacting atoms, with H on its 6 cut bonds. A gas is its own cluster. Those runs are our DFT code's, all-electron and scalar-relativistic, with the functionals in x2c-TZVPPall with added diffuse functions, and with no counterpoise correction. CCSD(T) is on restricted Hartree–Fock orbitals, with a frozen core and frozen natural orbitals, in x2c-TZVPPall, and MP2 adds the step to x2c-QZVPPall with diffuse functions, without extrapolating. Whatever the cluster leaves out, such as most of a molecule's binding by dispersion, stays the hybrid's. As a test of the cut, the change from r²SCAN+rVV10 to ωB97M-V in the reaction energy differs by 0.12 eV between cluster and slab, or 6% of that value.", "zero_point_terms": "They are harmonic, from the vibrations of 9 atoms at and around the reacting bonds, with all the others held. Each is for r²SCAN+rVV10's own states, and needn't suit a method whose value is between others.", "warnings": "The optimiser's points go through the program's interface for dynamics, which can warn of a trajectory's energy whenever the search jumps to an unrelated structure. A real change of electronic state at a given structure shows against its single point, and is then listed as a doubt."}, "known_errors": ["This sort of step hasn't been checked against measurements. Where 17 of our saddles' energies from the gas were set against experiments, mostly for small molecules on silicon and metals, r²SCAN+rVV10 was off by 0.38 eV on average (70% of their mean size), and too low in 16. On the same structures the error was 0.30 eV (55%) in rev-vdW-DF2, 0.28 eV (51%) in RPBE.", "In 94 random steps of this kind, a second search with two to four times the tries found a path more than 0.1 eV lower, or one with no barrier, in 6, where barriers averaged 1.0 eV. Six slower ones hadn't ended, and neither search can find a mechanism that wasn't among its routes.", "On our structures, mostly of non-metals, VASP's single points repeated 133 of r²SCAN+rVV10's barriers to 0.008 eV on average (1% of their mean size), and 159 reaction energies to 0.012 eV (1%). A finer k-mesh moved such values by under 0.01 eV on average (under 1%), and by 0.17 eV at most.", "Energies are electronic ones, extrapolated to no smearing, with no zero-point, thermal or entropy terms and no spin–orbit coupling. They hold for this slab and coverage, and the slab's size wasn't varied for this case."], "reacting_bonds": {"site_and_mechanism": "the group's SiH₃ leaves with one of its own H atoms", "bonds_to_form": ["Si85–H89"], "bonds_to_break": ["Si84–Si85", "Si84–H89"]}, "outcome": "No saddle was found. The atoms were dragged into the product's bonding, and fell out of it when they were let go. So as far as it was followed, the step needs only the rise to the products apart. The rest of the way to the gas wasn't calculated.", "values": [{"quantity": "rise with no saddle", "definition": "The energy of the products apart less that of the surface before the step. r²SCAN+rVV10 found no saddle on the way. The other methods didn't test for one.", "eV": {"r²SCAN+rVV10": 2.07, "CCSD(T) on a cluster": 2.2, "HSE06-D3(BJ)": 2.12, "rev-vdW-DF2": 1.81, "RPBE": 1.59, "ωB97M-V": 2.13}, "agreement": "The slab's 4 methods with dispersion span 0.32 eV, or 15% of r²SCAN+rVV10's value.", "zero_point_term_to_add_eV": {"r²SCAN+rVV10": -0.1}}, {"quantity": "reaction energy", "definition": "The energy of the products apart less that of the surface before the step. It's negative where the step releases energy. The surface after was relaxed from this path's end, and may not be in its lowest form.", "eV": {"r²SCAN+rVV10": 2.07, "CCSD(T) on a cluster": 2.2, "HSE06-D3(BJ)": 2.12, "rev-vdW-DF2": 1.81, "RPBE": 1.59, "ωB97M-V": 2.13}, "agreement": "The slab's 4 methods with dispersion agree on the sign, and span 0.32 eV, or 15% of r²SCAN+rVV10's value. RPBE, without dispersion, has the same sign as r²SCAN+rVV10.", "zero_point_term_to_add_eV": {"r²SCAN+rVV10": -0.1}}], "states": {"about": "All of these are r²SCAN+rVV10's, unless a key names another method. An atom's number is its place in the cell, and a bonded neighbour is any atom within about 1.3 times the sum of the covalent radii, which at a saddle can be a mere contact. Energies count from the surface before the step, with any arriving gas far away. Stiff vibrations are the harmonic ones above 1300 cm⁻¹, of the atoms around the reacting bonds alone. Bader's charges are left out where their basins were doubtful, and on a slab with covalent bonds between like atoms, where their signs can mislead. Löwdin's are on another scale, and are too positive by the electrons that their orbitals miss, as their mean shows. A slab's gap and edges are those of the whole thin slab at its k-points, surface states and underside included, so they aren't the material's own. Those points omit Γ, so they can overstate even the slab's gap, and serve only to compare states. Where a molecule has no bound empty level, its LUMO is a state of its box. The dipole is the whole cell's, and is positive where its positive end is on top.", "in_order": [{"state": "the surface before the step", "is": "a minimum", "energy_eV": 0.0, "lengths_Å": {"Si85–H89": 3.17, "Si84–Si85": 2.34, "Si84–H89": 1.48}, "stiff_vibrations_per_cm": [2136, 2188, 2206, 2213, 2217, 2222], "bonded_neighbours_Å": {"Si84": "H89 1.48, H90 1.49, Si85 2.34, Ge5 2.39", "Si85": "H87 1.48, H88 1.48, H86 1.49, Si84 2.34", "H89": "Si84 1.48"}, "loewdin_charges_e": {"Si84": 0.28, "Si85": 0.4, "H89": -0.06, "mean of all atoms": 0.04}, "gap_eV": {"r²SCAN+rVV10": 2.03, "HSE06-D3(BJ)": 2.47}, "band_edges_from_the_vacuum_eV": {"r²SCAN+rVV10": {"highest_filled": -5.28, "lowest_empty": -3.24}, "HSE06-D3(BJ)": {"highest_filled": -5.52, "lowest_empty": -3.05}}, "dipole_e_Å": 0.0}, {"state": "the path's start", "is": "a minimum", "energy_eV": 0.0, "lengths_Å": {"Si85–H89": 3.17, "Si84–Si85": 2.34, "Si84–H89": 1.48}}, {"state": "the path's end", "is": "no minimum, but the point to which the atoms were dragged", "energy_eV": 2.0, "lengths_Å": {"Si85–H89": 1.48, "Si84–Si85": 4.75, "Si84–H89": 3.39}, "other_bonds_since_the_reactants": "H79–Si84 formed"}, {"state": "the surface after the step", "is": "a minimum", "stiff_vibrations_per_cm": [1381, 2091], "bonded_neighbours_Å": {"Si84": "H90 1.51, H79 1.74, Ge5 2.48"}, "loewdin_charges_e": {"Si84": 0.14, "mean of all atoms": 0.04}, "gap_eV": {"r²SCAN+rVV10": 1.74, "HSE06-D3(BJ)": 2.21}, "band_edges_from_the_vacuum_eV": {"r²SCAN+rVV10": {"highest_filled": -5.36, "lowest_empty": -3.62}, "HSE06-D3(BJ)": {"highest_filled": -5.59, "lowest_empty": -3.38}}, "dipole_e_Å": -0.08, "other_bonds_since_the_reactants": "H79–Si84 formed"}, {"state": "the leaving gas", "is": "a molecule of SiH₄", "lengths_Å": {"Si85–H89": 1.48}, "stiff_vibrations_per_cm": [2239, 2242, 2243, 2243], "bonded_neighbours_Å": {"Si85": "H87 1.48, H88 1.48, H89 1.48, H86 1.48", "H89": "Si85 1.48"}, "loewdin_charges_e": {"Si85": 0.56, "H89": -0.08, "mean of all atoms": 0.05}, "homo_lumo_gap_eV": {"r²SCAN+rVV10": 8.81, "HSE06-D3(BJ)": 9.02}}]}, "structures": {"about": "Positions in Å of the reacting groups and the atoms that hold them, with the vacuum along +z. The slab is periodic in its plane, so two bonded atoms may be printed a cell apart. The minima and saddles are r²SCAN+rVV10's.", "the path's start": "Ge5 5.80 2.74 14.97; H79 7.73 5.93 16.08; Si84 5.98 3.67 17.16; Si85 4.85 2.24 18.63; H86 3.40 2.26 18.35; H87 5.35 0.85 18.46; H88 5.08 2.66 20.04; H89 5.46 5.06 17.30; H90 7.43 3.69 17.53", "the surface after the step": "Ge5 5.93 2.93 15.02; H79 7.69 5.61 16.01; Si84 6.72 4.43 16.84; H90 5.52 5.36 16.86"}, "run_times": ["relaxations with the learned potential PET-MAD and D3(BJ) (90 atoms): 19 s on 8 vCPUs (AMD EPYC).", "search for the step's paths with the learned potential PET-MAD and D3(BJ) (90 atoms): 2,166 s on 16 vCPUs (AMD EPYC).", "r²SCAN+rVV10 relaxation in our DFT code, with the learned potential PET-MAD choosing the steps, 2 runs (85 to 90 atoms): 45 to 57 s each on 16 vCPUs (AMD EPYC).", "r²SCAN+rVV10 single point in our DFT code, with a search for lower electronic states, 5 runs (85 to 90 atoms): 81 to 255 s each on 16 vCPUs (AMD EPYC, Intel Xeon).", "r²SCAN+rVV10 search for saddles and their ends in our DFT code, with the learned potential PET-MAD choosing the steps (90 atoms): 6,631 s on 16 vCPUs (Intel Xeon).", "r²SCAN+rVV10 relaxation of a molecule in our DFT code, with the learned potential PET-MAD choosing the steps (5 atoms): 26 s on 8 vCPUs (Intel Xeon).", "r²SCAN+rVV10 single point of a molecule in our DFT code, with a search for lower electronic states (5 atoms): 32 s on 8 vCPUs (Intel Xeon).", "rev-vdW-DF2 single point of a molecule in our DFT code, with a search for lower electronic states (5 atoms): 19 s on 8 vCPUs (Intel Xeon).", "RPBE single point of a molecule in our DFT code, with a search for lower electronic states (5 atoms): 11 s on 8 vCPUs (Intel Xeon).", "HSE06-D3(BJ) single point of a molecule in our DFT code, with a search for lower electronic states (5 atoms): 16 s on 8 vCPUs (AMD EPYC).", "ωB97M-V single point of a molecule in our DFT code, with a search for lower electronic states (5 atoms): 61 s on 8 vCPUs (Intel Xeon).", "rev-vdW-DF2 single point in our DFT code, with a search for lower electronic states, 2 runs (85 to 90 atoms): 38 to 39 s each on 16 vCPUs (AMD EPYC).", "RPBE single point in our DFT code, with a search for lower electronic states, 2 runs (85 to 90 atoms): 28 to 35 s each on 16 vCPUs (AMD EPYC).", "HSE06-D3(BJ) single point in our DFT code, with a search for lower electronic states, 2 runs (85 to 90 atoms): 14 to 15 s each on one H200.", "ωB97M-V single point in our DFT code, with a search for lower electronic states, 2 runs (85 to 90 atoms): 39 to 45 s each on one H200.", "r²SCAN+rVV10 force constants by finite differences in our DFT code, 2 runs (85 to 90 atoms): 239 to 532 s each on 16 vCPUs (Intel Xeon).", "r²SCAN+rVV10 force constants by finite differences in our DFT code (5 atoms): 73 s on 8 vCPUs (AMD EPYC).", "single points of a molecule or a capped cluster in HSE06-D3(BJ), ωB97M-V, r²SCAN+rVV10, in a triple-zeta basis, in our DFT code, 3 runs (5 to 16 atoms): 5 to 10 s each on 8 vCPUs (AMD EPYC).", "CCSD(T) of a molecule or a capped cluster in a triple-zeta basis, with MP2 in a quadruple-zeta one, in our DFT code, 3 runs (5 to 16 atoms): 5 to 43 s each on 8 vCPUs (AMD EPYC)."]}